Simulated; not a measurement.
{"material": "amorphous SiO₂/largely crystalline HfO₂ with an oxide layer of 50% Gd and 50% Yb", "family": "dipole layers between amorphous silica and largely crystalline hafnia", "design": {"dopant": "Gd", "codopant": "Yb", "share": 50}, "added_cations_1e14_per_cm2": {"Gd": 3.63, "Yb": 3.63}, "method": "Learned potentials made this structure. NEP89 quenched the two films, and PET-MAD relaxed them, and then, with every mass set to 25 u, melted the middle of the stack at 5000 K, held it at 3200 K for 4.5 ps, cooled it to 1400 K in 9 ps and then to 100 K, and relaxed it. r²SCAN in VASP at 420 eV (PAW, Γ point, dipole correction) then relaxed it for up to 12 steps, towards 0.12 eV/Å. Atoms tagged 0 stayed where the potentials put them, and those tagged 2 moved as one body. A threshold shift is the vacuum step of a blank, which is the same stack with a layer of HfO₂, less this stack's. The learned potential is poor for open 4f shells, so it melted Y in place of Gd, and only the DFT relaxation tells the two apart. There Gd is trivalent, with its 4f electrons held in the core, so their levels are left out of the gap. The learned potential is poor for open 4f shells, so it melted Lu in place of Yb, and only the DFT relaxation tells the two apart. There Yb is trivalent, with its 4f electrons held in the core, so their levels are left out of the gap. Our DFT code has no PAW file of Eu, Gd or Yb with 4f in the core, so VASP calculated these cells. The undoped ones are our DFT code's.", "check_against_measurements": "This method missed its check: for six elements, differences between mean shifts were 0.32 V off, where 0.25 was allowed and predicting no change gives 0.44. That supports a large change's direction, and not its size. The other quantities are unchecked. Measured with Gd alone, in other stacks: about −0.35 V from a cap of unknown dose, though +0.11 V without the gate's silicon overlayer (Caraveo-Frescas et al., Applied Physics Letters, 2012). No measured shift was compared for Yb.", "limits": "There is no silicon channel, gate metal or fixed charge, and the layer was put at the interface by hand. The potentials have no explicit long-range electrostatics. PET-MAD's energies favour large dipoles more than r²SCAN's do, so it probably exaggerates differences between layers. The slab's free faces can set its gap. The melt's height is fixed by an assumed volume for each oxide, which the added thickness mostly repeats.", "note": "This is one small glass. Its step scatters from glass to glass by 0.6 to 1.2 V, depending on the layer, so only the mean of many is a prediction. A state's shares are of its weight inside VASP's PAW spheres, and another division would give other shares.", "zero_of_the_shifts": "The blank only adds HfO₂ to HfO₂, which should shift nothing, yet its vacuum step lies 0.26 ± 0.05 V from that of the stack with no layer, for an unknown cause. So the zero of these shifts is unsure by about that much, and those from the blank were mostly more negative than the measured ones.", "threshold_shift_of_all_cells_V": {"mean": -0.424, "standard_error": 0.083, "cells": 128, "mean_from_the_stack_with_no_layer": -0.159}, "r2SCAN": {"vacuum_step_hafnia_less_silica_eV": -2.077, "slab_gap_eV": 3.684, "highest_filled_state_shares": {"O": 0.92, "Si": 0.0, "Hf": 0.07, "Yb": 0.01, "Gd": 0.0}, "lowest_empty_state_shares": {"O": 0.14, "Si": 0.0, "Hf": 0.86, "Yb": 0.0, "Gd": 0.0}, "threshold_shift_V": 0.847, "largest_force_left_eV_per_angstrom": 0.946, "dopants": {"Gd": {"effective_coordination_number": 4.31, "oxygen_bond_angstrom": 2.233, "share_of_its_oxygens_on_Si": 0.53, "share_of_its_oxygens_on_Hf": 0.4}, "Yb": {"effective_coordination_number": 5.46, "oxygen_bond_angstrom": 2.223, "share_of_its_oxygens_on_Si": 0.45, "share_of_its_oxygens_on_Hf": 0.64}}, "Si_O_Si_bridges": 40, "oxygens_on_one_Si": 16, "O_O_bonds": 0}, "structure_from_the_learned_potentials": {"cell_angstrom": [10.5, 10.5, 29.0], "elements": "O Si O O Si Si O O O O O Si O Si O Si O O Si O O O O Si Si O Si O Si O Si O O O Si Si O O Si O O O Si O Si O Si Si Si O O O Si Si O O O Si O O O O O O O Si O O O O O O O O O Hf Hf O O O O O O O O Hf O O O O O O O Hf O O O O O O Hf Hf O O O O Hf O Hf Hf O O O Hf Hf O O O O Hf O O O Hf O Hf O O O Hf Hf Hf O Hf O Hf O Hf Hf Hf Hf O O Hf O O Yb O Gd O O O Yb Gd O O O Gd O Yb O Gd Yb O", "tags": "10000011001001100010110110111100101010111001000100110000111000100000101021221112222212211222121221111221111112211112122111212222222222111122111111111111111111111111", "positions_angstrom": [[8.382, 9.505, 9.521], [5.124, 1.172, 6.099], [5.323, 3.706, 8.437], [8.865, 1.651, 5.802], [7.66, 2.62, 6.321], [10.136, 1.412, 6.772], [1.286, 10.046, 15.628], [3.967, 0.42, 10.087], [8.237, 4.099, 6.068], [4.528, 6.225, 8.443], [9.12, 9.919, 15.634], [8.641, 9.618, 7.929], [7.549, 8.554, 5.077], [3.894, 2.159, 13.236], [3.255, 3.148, 12.048], [0.167, 6.698, 8.463], [8.772, 8.165, 7.227], [3.753, 8.69, 8.904], [2.88, 10.01, 9.315], [9.89, 0.076, 7.65], [9.837, 1.297, 10.229], [10.336, 0.727, 13.581], [0.75, 8.021, 7.667], [9.516, 7.14, 11.408], [10.412, 0.28, 15.169], [2.434, 0.303, 7.963], [7.202, 8.815, 10.427], [8.125, 8.021, 11.489], [2.264, 3.884, 10.893], [3.393, 4.453, 9.885], [5.025, 7.752, 8.488], [9.002, 6.321, 5.258], [6.082, 1.818, 10.193], [10.246, 2.674, 7.801], [5.252, 0.652, 10.994], [6.013, 2.256, 8.634], [4.672, 0.948, 12.468], [3.163, 4.462, 7.04], [10.214, 2.676, 9.507], [1.48, 5.039, 11.625], [6.294, 9.911, 11.173], [3.552, 1.296, 5.719], [1.809, 5.321, 6.738], [0.101, 7.922, 12.325], [9.44, 5.14, 6.287], [1.423, 5.681, 8.29], [2.34, 0.419, 6.353], [8.391, 4.321, 11.375], [8.935, 7.883, 5.618], [7.305, 10.165, 7.204], [1.668, 9.748, 10.322], [8.58, 3.189, 12.5], [4.047, 4.688, 8.432], [1.264, 8.144, 6.118], [5.156, 1.198, 7.737], [0.493, 4.634, 6.017], [6.239, 7.87, 9.56], [1.135, 5.263, 15.847], [1.265, 2.946, 10.039], [9.471, 5.82, 7.764], [0.996, 1.225, 5.947], [10.416, 8.448, 5.214], [9.234, 5.659, 11.937], [2.024, 6.709, 5.871], [6.22, 2.295, 5.609], [6.49, 9.203, 6.156], [7.465, 2.416, 7.925], [5.609, 8.139, 7.012], [10.129, 7.152, 9.896], [2.268, 9.375, 5.83], [9.192, 3.858, 10.004], [5.518, 10.246, 5.422], [4.463, 5.094, 23.873], [3.468, 4.656, 19.457], [6.948, 10.342, 22.105], [8.423, 3.343, 23.492], [3.011, 6.722, 20.002], [8.608, 9.862, 18.661], [8.588, 1.364, 20.067], [1.698, 3.339, 22.106], [4.466, 8.591, 23.869], [6.945, 3.344, 22.11], [9.67, 3.351, 21.905], [4.466, 1.592, 23.87], [2.85, 1.797, 14.385], [5.833, 5.094, 22.4], [4.423, 10.345, 21.912], [2.501, 4.39, 16.142], [0.724, 1.626, 20.363], [1.698, 6.839, 22.108], [2.023, 1.587, 23.92], [9.718, 1.595, 23.858], [7.618, 2.548, 17.989], [0.584, 5.09, 22.391], [6.666, 10.164, 17.043], [7.277, 8.594, 23.921], [2.022, 5.087, 23.921], [0.165, 8.489, 20.33], [1.357, 10.152, 18.654], [3.35, 2.03, 19.56], [9.578, 3.298, 17.291], [0.588, 8.589, 22.389], [4.419, 6.845, 21.914], [4.891, 7.278, 18.984], [4.598, 2.489, 17.142], [5.372, 10.044, 19.326], [8.399, 8.684, 17.058], [1.039, 2.893, 17.987], [7.033, 0.689, 18.781], [0.588, 1.589, 22.388], [7.278, 1.592, 23.919], [3.478, 10.186, 17.61], [9.209, 4.329, 19.078], [10.215, 10.334, 19.805], [1.767, 3.314, 19.76], [2.023, 8.591, 23.92], [8.283, 7.102, 18.687], [6.947, 6.842, 22.11], [1.7, 10.34, 22.103], [6.524, 6.233, 18.562], [5.849, 5.32, 14.688], [6.086, 2.065, 20.09], [9.716, 5.095, 23.866], [4.907, 3.374, 18.926], [9.718, 8.591, 23.861], [8.424, 6.841, 23.493], [4.418, 3.348, 21.915], [9.671, 6.844, 21.904], [7.276, 5.092, 23.923], [3.168, 3.338, 23.499], [8.424, 10.341, 23.49], [5.835, 1.592, 22.398], [9.674, 10.343, 21.904], [3.17, 10.339, 23.496], [3.036, 8.642, 20.388], [5.128, 8.922, 17.546], [6.858, 4.784, 11.261], [1.81, 8.7, 17.031], [3.17, 6.839, 23.499], [5.836, 8.593, 22.398], [3.276, 10.427, 19.63], [1.972, 7.079, 18.404], [6.388, 4.758, 20.061], [8.006, 3.241, 20.177], [1.089, 5.217, 20.288], [10.469, 5.147, 16.978], [9.882, 2.965, 14.008], [5.709, 4.793, 17.468], [4.01, 6.097, 15.549], [1.622, 6.789, 15.513], [10.488, 1.792, 15.926], [10.317, 8.095, 17.29], [10.317, 6.586, 18.971], [5.217, 4.899, 12.655], [6.591, 7.575, 16.886], [8.524, 3.512, 15.591], [5.134, 3.016, 13.85], [6.294, 3.49, 15.731], [0.55, 4.735, 14.401], [2.571, 2.096, 16.445], [3.533, 6.174, 13.426], [10.488, 10.242, 11.458], [1.447, 6.361, 13.172], [3.741, 8.086, 16.354]]}, "structure_after_r2SCAN": {"cell_angstrom": [10.5, 10.5, 29.0], "elements": "O Si O O Si Si O O O O O Si O Si O Si O O Si O O O O Si Si O Si O Si O Si O O O Si Si O O Si O O O Si O Si O Si Si Si O O O Si Si O O O Si O O O O O O O Si O O O O O O O O O Hf Hf O O O O O O O O Hf O O O O O O O Hf O O O O O O Hf Hf O O O O Hf O Hf Hf O O O Hf Hf O O O O Hf O O O Hf O Hf O O O Hf Hf Hf O Hf O Hf O Hf Hf Hf Hf O O Hf O O Yb O Gd O O O Yb Gd O O O Gd O Yb O Gd Yb O", "tags": "10000011001001100010110110111100101010111001000100110000111000100000101021221112222212211222121221111221111112211112122111212222222222111122111111111111111111111111", "positions_angstrom": [[8.431, 9.452, 9.524], [5.124, 1.172, 6.099], [5.323, 3.706, 8.437], [8.865, 1.651, 5.802], [7.66, 2.62, 6.321], [10.136, 1.412, 6.772], [1.676, 10.693, 15.194], [3.978, 0.387, 10.148], [8.237, 4.099, 6.068], [4.528, 6.225, 8.443], [9.593, 10.281, 14.77], [8.641, 9.618, 7.929], [7.549, 8.554, 5.077], [4.237, 2.281, 13.083], [3.502, 3.006, 11.797], [0.167, 6.698, 8.463], [8.772, 8.165, 7.227], [3.753, 8.69, 8.904], [2.898, 10.017, 9.314], [9.89, 0.076, 7.65], [9.827, 1.304, 10.118], [10.915, 1.322, 13.036], [0.75, 8.021, 7.667], [9.591, 7.144, 11.442], [10.81, 0.858, 14.605], [2.434, 0.303, 7.963], [7.249, 8.748, 10.416], [8.153, 7.937, 11.486], [2.352, 3.72, 10.864], [3.377, 4.53, 9.901], [5.025, 7.752, 8.488], [9.002, 6.321, 5.258], [6.099, 1.802, 10.183], [10.246, 2.674, 7.801], [5.319, 0.599, 10.985], [6.013, 2.256, 8.634], [4.898, 0.916, 12.505], [3.163, 4.462, 7.04], [10.337, 2.654, 9.467], [1.504, 4.654, 11.815], [6.362, 9.864, 11.136], [3.552, 1.296, 5.719], [1.809, 5.321, 6.738], [0.191, 7.946, 12.301], [9.44, 5.14, 6.287], [1.423, 5.681, 8.29], [2.34, 0.419, 6.353], [8.537, 4.384, 11.282], [8.935, 7.883, 5.618], [7.305, 10.165, 7.204], [1.66, 9.691, 10.26], [8.582, 3.351, 12.52], [4.047, 4.688, 8.432], [1.264, 8.144, 6.118], [5.156, 1.198, 7.737], [0.493, 4.634, 6.017], [6.252, 7.833, 9.554], [1.964, 5.863, 15.617], [1.42, 2.813, 9.92], [9.471, 5.82, 7.764], [0.996, 1.225, 5.947], [10.416, 8.448, 5.214], [9.43, 5.643, 11.997], [2.024, 6.709, 5.871], [6.22, 2.295, 5.609], [6.49, 9.203, 6.156], [7.465, 2.416, 7.925], [5.609, 8.139, 7.012], [10.18, 7.121, 9.918], [2.268, 9.375, 5.83], [9.502, 3.915, 10.046], [5.518, 10.246, 5.422], [5.096, 5.732, 23.106], [4.05, 5.253, 18.842], [7.58, 10.981, 21.339], [9.055, 3.981, 22.726], [3.637, 7.286, 19.277], [9.268, 10.603, 17.782], [9.145, 1.958, 19.355], [2.33, 3.978, 21.34], [5.098, 9.23, 23.103], [7.577, 3.982, 21.343], [10.303, 3.99, 21.138], [5.098, 2.231, 23.103], [3.235, 2.124, 14.285], [6.465, 5.732, 21.633], [5.056, 10.983, 21.146], [3.43, 5.223, 15.894], [1.29, 2.298, 19.624], [2.33, 7.478, 21.342], [2.656, 2.226, 23.153], [10.35, 2.233, 23.092], [8.285, 3.171, 17.277], [1.217, 5.728, 21.625], [7.242, 10.688, 16.322], [7.91, 9.232, 23.154], [2.655, 5.726, 23.155], [0.748, 9.184, 19.596], [2.029, 10.839, 18.014], [3.879, 2.636, 18.743], [10.182, 4.018, 16.602], [1.22, 9.227, 21.623], [5.052, 7.483, 21.148], [5.456, 7.81, 18.242], [5.471, 2.851, 16.636], [6.014, 10.594, 18.644], [8.943, 9.233, 16.33], [1.647, 3.41, 17.223], [7.604, 1.328, 17.974], [1.22, 2.227, 21.622], [7.911, 2.23, 23.153], [4.122, 10.773, 17.03], [9.684, 5.046, 18.402], [10.8, 11.009, 19.025], [2.32, 3.974, 18.989], [2.656, 9.229, 23.154], [8.778, 7.809, 18.027], [7.579, 7.481, 21.344], [2.333, 10.978, 21.337], [7.106, 6.79, 17.811], [6.369, 5.667, 13.859], [6.674, 2.659, 19.382], [10.349, 5.733, 23.099], [5.518, 3.99, 18.261], [10.35, 9.23, 23.094], [9.056, 7.479, 22.727], [5.05, 3.986, 21.148], [10.303, 7.482, 21.138], [7.908, 5.731, 23.156], [3.801, 3.977, 22.732], [9.056, 10.979, 22.724], [6.468, 2.23, 21.632], [10.306, 10.982, 21.138], [3.803, 10.977, 22.729], [3.648, 9.21, 19.743], [5.706, 9.48, 16.85], [7.141, 4.957, 10.793], [2.338, 9.236, 16.337], [3.802, 7.477, 22.732], [6.468, 9.231, 21.631], [3.949, 10.974, 19.078], [2.535, 7.747, 17.784], [6.921, 5.379, 19.36], [8.594, 3.833, 19.43], [1.645, 5.832, 19.577], [11.288, 5.828, 16.717], [10.491, 3.598, 13.41], [6.317, 5.335, 16.729], [4.768, 6.691, 14.913], [2.217, 7.372, 14.974], [10.512, 2.326, 15.31], [10.862, 8.68, 16.659], [10.828, 7.257, 18.414], [5.376, 4.965, 12.036], [7.104, 8.079, 16.121], [9.217, 4.555, 15.021], [5.483, 3.235, 13.443], [7.021, 3.944, 14.99], [1.302, 5.063, 14.344], [3.342, 2.302, 16.297], [3.883, 6.441, 12.814], [10.531, 10.315, 11.423], [1.837, 6.546, 12.872], [4.313, 8.753, 15.632]]}, "run_times": ["melt and quench of 2 cells with the learned potential PET-MAD, 64 runs (164 atoms): 2,868 to 4,470 s each on 4 vCPUs (AMD EPYC, Intel Xeon).", "r²SCAN relaxation in VASP, 128 runs (164 atoms): 917 to 5,126 s each on 16 vCPUs (AMD EPYC, Intel Xeon).", "HSE06 single point in VASP, 4 runs (164 atoms): 1,371 to 2,022 s each on 16 vCPUs (AMD EPYC, Intel Xeon)."]}